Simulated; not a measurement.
{"formula": "Ag2SiTe2Se", "space_group": "Cmc2_1", "property": "spin–orbit splittings at the band edges", "method": {"name": "r²SCAN with spin–orbit coupling", "program": "dft", "known_error": "In our tests on 11 semiconductors with no atom heavier than tellurium, r²SCAN's split-off energies were typically 5% under the measured ones (in Carrier and Wei, arXiv:cond-mat/0403409), while its gaps are usually too narrow, and its spin splittings have had only one test against measurement (Sakano et al., arXiv:1205.3005)."}, "notes": ["The bands, and so the gap, were made self-consistent with spin–orbit coupling, with no atom moved.", "Coordinates of k are in the reciprocal axes of the conventional cell.", "The remaining notes are on the crystal's structure and ground state.", "r²SCAN+rVV10 puts Cu's and Ag's filled d levels too high, so such a compound's gap is typically 0.6 to 1.1 eV too narrow, and can close."], "caution": "Some of these results are doubtful; see the notes after them.", "structure": {"cell": {"a": 13.035, "b": 7.463, "c": 6.873}, "sites": [["Ag", "8b", 0.1475, 0.1585, 0], ["Si", "4a", 0, 0.355, 0.4885], ["Te", "8b", 0.1591, 0.1973, 0.3965], ["Se", "4a", 0, 0.3593, 0.8442]], "relaxed_in": "r²SCAN+rVV10", "starting_structure": "a calculated one from the Alexandria database"}, "values": {"r²SCAN_gap_without_the_coupling_eV": 0.68, "r²SCAN_gap_with_the_coupling_eV": 0.62, "valence_top_at": "near k = (1, 0.17, 0)", "conduction_bottom_at": "near k = (0.02, 0, 0)", "valence_spin_splitting_meV": 52, "valence_spin_splitting_coefficient_α_eV_Å": 0.24, "conduction_spin_splitting_meV": 11, "conduction_spin_splitting_coefficient_α_eV_Å": 0.56}, "ground_state": {"method": "r²SCAN+rVV10", "program": "dft", "energy_above_hull_meV_per_atom": 69, "magnetic_order": "none"}, "notes_on_the_results": {"notes": ["r²SCAN's gap with the coupling, 0.62 eV, is well under HSE06's with spin–orbit coupling, 1.04, which can make the spin splittings many times too large.", "Without the coupling, neither edge is a threefold level that lies clear of the other bands, so no split-off energy is given.", "Spins at the valence edge: the band's two branches lie 52 meV apart. The edge lies 0.140 Å⁻¹ from the zone-boundary point k = (1, 0, 0), where time reversal makes them meet, and 38 meV higher than the band there. Near that point they part by 2αk, with a linear coefficient α of 0.24 eV Å across [0 0 1] and next to nothing along it. The spins turn the opposite way to k as k goes round the point, in Dresselhaus's pattern. Their component along any one axis makes up at most 64% of their squared length, with each direction of k weighted by its splitting squared. By the same measure, Rashba's pattern makes up 2%. But the spin–orbit field that splits the branches keeps less to one axis than the spins do, since they follow it more fully along some axes than along others. The field's share, which is the largest α² over the sum of α² along α's three principal axes, is 52%, and counts as the overall share.", "Spins at the conduction edge: the band's two branches lie 11 meV apart. The edge lies 0.010 Å⁻¹ from Γ, where time reversal makes them meet, and 3.4 meV lower than the band there. Near Γ they part by 2αk, with a linear coefficient α of 0.56 eV Å along [1 0 0], 0.26 along [0 1 0], and next to nothing at right angles to both. The spins circle round the point at right angles to k, in Rashba's pattern. Their component along any one axis makes up at most 82% of their squared length, with each direction of k weighted by its splitting squared. By the same measure, Rashba's pattern makes up 89%."]}, "run_times": {"this_property": ["r²SCAN single point, 2 runs (12 atoms): 16 s (36 k-points) and 29 s (120 k-points) on 4 vCPUs (AMD EPYC).", "r²SCAN single point with band energies (12 atoms, 72 k-points, bands at 86 k-points): 23 s on 16 vCPUs (AMD EPYC).", "r²SCAN single point with band energies (12 atoms, 72 k-points, bands at 22 k-points): 28 s on 4 vCPUs (AMD EPYC).", "r²SCAN+SOC single point with band energies (12 atoms, 48 k-points, with a search for the band edges over many further k-points): 79 s on 16 vCPUs (AMD EPYC).", "Together these used 32 vCPU-minutes."]}}